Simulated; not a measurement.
{"material": "amorphous SiO₂/largely crystalline HfO₂ with an oxide layer of Li", "family": "dipole layers between amorphous silica and largely crystalline hafnia", "design": {"dopant": "Li", "codopant": null, "share": 50}, "added_cations_1e14_per_cm2": {"Li": 7.26}, "method": "Learned potentials made this structure. NEP89 quenched the two films, and PET-MAD relaxed them, and then, with every mass set to 25 u, melted the middle of the stack at 5000 K, held it at 3200 K for 4.5 ps, cooled it to 1400 K in 9 ps and then to 100 K, and relaxed it. r²SCAN at 500 eV (PAW, Γ point, dipole correction) then relaxed it for up to 12 steps, towards 0.12 eV/Å. Atoms tagged 0 stayed where the potentials put them, and those tagged 2 moved as one body. The undoped stacks' and crystalline oxides' values were calculated beforehand in the DFT code, with the same PAW files. A threshold shift is the vacuum step of a blank, which is the same stack with a layer of HfO₂, less this stack's.", "check_against_measurements": "This method missed its check: for six elements, differences between mean shifts were 0.32 V off, where 0.25 was allowed and predicting no change gives 0.44. That supports a large change's direction, and not its size. The other quantities are unchecked. No measured shift was compared for Li.", "limits": "There is no silicon channel, gate metal or fixed charge, and the layer was put at the interface by hand. The potentials have no explicit long-range electrostatics. PET-MAD's energies favour large dipoles more than r²SCAN's do, so it probably exaggerates differences between layers. The slab's free faces can set its gap. The melt's height is fixed by an assumed volume for each oxide, which the added thickness mostly repeats.", "note": "This is one small glass. Its step scatters from glass to glass by 0.6 to 1.2 V, depending on the layer, so only the mean of many is a prediction. A state's shares are as the DFT code divides it among the atoms, and another division would give other shares.", "zero_of_the_shifts": "The blank only adds HfO₂ to HfO₂, which should shift nothing, yet its vacuum step lies 0.26 ± 0.05 V from that of the stack with no layer, for an unknown cause. So the zero of these shifts is unsure by about that much, and those from the blank were mostly more negative than the measured ones.", "threshold_shift_of_all_cells_V": {"mean": -0.852, "standard_error": 0.079, "cells": 126, "mean_from_the_stack_with_no_layer": -0.586}, "r2SCAN": {"vacuum_step_hafnia_less_silica_eV": -0.701, "slab_gap_eV": 4.438, "highest_filled_state_shares": {"O": 0.95, "Si": 0.0, "Hf": 0.04, "Li": 0.0}, "lowest_empty_state_shares": {"O": 0.39, "Si": 0.0, "Hf": 0.6, "Li": 0.0}, "threshold_shift_V": -1.14, "largest_force_left_eV_per_angstrom": 0.055, "dopants": {"Li": {"effective_coordination_number": 3.09, "oxygen_bond_angstrom": 1.982, "share_of_its_oxygens_on_Si": 0.6, "share_of_its_oxygens_on_Hf": 0.6}}, "Si_O_Si_bridges": 44, "oxygens_on_one_Si": 9, "O_O_bonds": 0}, "structure_from_the_learned_potentials": {"cell_angstrom": [10.5, 10.5, 28.0], "elements": "O Si O Si O O Si Si O Si O Si O O O O Si O O O O Si Si O O O Si O O O O O Si O O O O Si O O O O Si O O Si Si Si O O O Si O O Si O O O O O O Si Si O O O O O Si Si Si Si O Hf O O Hf O O O Hf Hf O O O Hf O Hf O Hf O O Hf O O O O Hf O O O O O Hf Hf O O Hf Hf O O Hf Hf O Hf O O Hf O O O O O O O O Hf O Hf O Hf O O O O O O Hf O O O Hf Hf Hf Li Li Li Li O Li Li O Li O Li O", "tags": "001110000111110001010111100110010101011101101011111100110110000000000011112222222112121111212222121111112121222222222121111222211122121211112111111111111111", "positions_angstrom": [[10.264, 2.8, 5.741], [2.263, 7.018, 7.286], [3.968, 7.116, 11.111], [7.107, 0.673, 12.598], [2.866, 4.73, 13.506], [3.798, 2.827, 8.53], [10.419, 5.594, 7.781], [8.931, 3.667, 6.25], [3.517, 6.931, 6.282], [2.175, 5.378, 14.854], [5.19, 1.663, 10.335], [3.76, 2.43, 10.1], [6.946, 5.31, 12.698], [4.675, 9.611, 10.834], [2.628, 7.058, 8.866], [5.298, 7.05, 8.106], [6.586, 6.3, 8.698], [9.603, 8.932, 10.153], [7.691, 7.498, 8.763], [8.634, 6.672, 10.997], [1.378, 5.684, 7.102], [9.201, 2.692, 11.958], [4.803, 8.3, 11.814], [9.262, 2.587, 10.315], [0.765, 0.074, 11.356], [4.754, 1.205, 6.589], [3.985, 2.627, 6.926], [7.076, 0.039, 11.041], [10.27, 1.705, 12.658], [5.816, 10.239, 8.56], [1.142, 0.468, 6.371], [4.192, 8.747, 13.206], [9.658, 3.0, 8.811], [5.618, 1.031, 13.114], [2.437, 2.69, 6.378], [1.354, 3.247, 11.813], [10.167, 6.987, 8.557], [7.093, 6.374, 11.478], [3.848, 3.702, 11.18], [6.339, 7.742, 11.924], [7.506, 3.908, 5.464], [1.54, 8.217, 10.886], [5.739, 0.123, 10.14], [3.308, 9.922, 7.681], [8.76, 6.222, 14.285], [5.055, 7.336, 6.519], [0.647, 9.446, 10.255], [9.054, 7.516, 9.646], [6.362, 5.712, 10.184], [7.683, 2.212, 12.315], [7.915, 10.365, 13.694], [2.5, 4.349, 11.932], [1.452, 8.335, 6.777], [1.031, 9.946, 8.778], [2.507, 6.995, 10.455], [2.547, 1.504, 10.566], [5.306, 8.948, 6.295], [1.953, 5.618, 11.086], [4.236, 5.36, 18.822], [5.923, 6.235, 5.653], [10.247, 4.506, 8.963], [1.723, 9.815, 7.356], [6.281, 4.722, 6.225], [6.855, 5.044, 7.714], [4.933, 3.802, 6.297], [8.547, 2.899, 7.633], [9.44, 5.187, 6.56], [0.447, 2.175, 8.226], [0.943, 2.064, 6.656], [4.836, 10.209, 7.254], [1.376, 1.55, 11.862], [8.198, 4.824, 13.67], [3.93, 2.552, 18.3], [0.438, 9.402, 16.934], [0.645, 6.423, 22.473], [0.64, 8.864, 22.535], [9.394, 2.476, 22.112], [2.391, 6.472, 20.514], [4.14, 6.421, 22.471], [2.392, 1.224, 20.53], [2.391, 7.718, 22.103], [2.205, 0.85, 15.111], [6.287, 3.008, 17.164], [9.391, 9.197, 20.721], [6.061, 8.7, 15.821], [5.894, 2.476, 22.112], [4.239, 0.052, 18.797], [5.719, 1.597, 18.472], [9.24, 8.272, 16.256], [2.597, 6.371, 18.136], [5.888, 6.476, 20.514], [6.303, 5.909, 16.577], [0.644, 5.059, 20.996], [2.392, 3.942, 20.715], [7.642, 8.864, 22.536], [0.642, 3.621, 22.531], [7.62, 0.464, 18.844], [9.392, 7.72, 22.105], [3.948, 10.493, 15.166], [4.134, 7.778, 17.823], [7.081, 8.279, 18.366], [0.778, 4.638, 15.301], [3.021, 5.384, 16.273], [10.213, 6.637, 15.578], [4.142, 10.311, 21.012], [0.526, 10.393, 18.807], [9.394, 6.472, 20.518], [0.436, 3.848, 17.23], [7.643, 10.312, 21.015], [5.893, 3.947, 20.717], [7.643, 1.179, 22.489], [2.392, 2.474, 22.113], [0.642, 10.311, 21.013], [9.396, 3.942, 20.713], [7.645, 5.058, 20.994], [0.645, 1.177, 22.489], [4.14, 8.863, 22.533], [9.466, 1.324, 18.497], [4.143, 1.177, 22.488], [7.66, 3.892, 14.874], [1.755, 2.283, 16.471], [9.503, 5.395, 16.915], [0.702, 2.469, 18.768], [5.893, 9.201, 20.725], [7.646, 3.621, 22.527], [5.892, 1.228, 20.53], [5.891, 7.719, 22.103], [1.544, 6.846, 14.489], [7.589, 9.463, 16.947], [9.308, 0.19, 16.854], [4.142, 5.058, 20.996], [2.391, 9.197, 20.722], [7.354, 5.182, 18.851], [9.393, 1.223, 20.532], [1.152, 7.533, 17.138], [7.64, 6.424, 22.467], [0.794, 9.975, 15.0], [2.37, 1.368, 18.413], [1.122, 5.086, 18.625], [6.018, 0.401, 16.886], [4.141, 3.62, 22.529], [7.645, 4.468, 16.968], [4.439, 9.565, 16.901], [5.932, 6.657, 18.409], [6.659, 2.195, 15.325], [9.763, 0.034, 13.682], [2.429, 8.261, 13.651], [6.563, 7.042, 15.119], [9.267, 4.168, 12.634], [5.561, 9.808, 14.271], [5.718, 2.792, 12.098], [9.107, 2.954, 17.392], [4.421, 4.102, 17.312], [2.338, 1.204, 13.161], [3.98, 0.229, 12.734], [2.376, 10.258, 17.063]]}, "structure_after_r2SCAN": {"cell_angstrom": [10.5, 10.5, 28.0], "elements": "O Si O Si O O Si Si O Si O Si O O O O Si O O O O Si Si O O O Si O O O O O Si O O O O Si O O O O Si O O Si Si Si O O O Si O O Si O O O O O O Si Si O O O O O Si Si Si Si O Hf O O Hf O O O Hf Hf O O O Hf O Hf O Hf O O Hf O O O O Hf O O O O O Hf Hf O O Hf Hf O O Hf Hf O Hf O O Hf O O O O O O O O Hf O Hf O Hf O O O O O O Hf O O O Hf Hf Hf Li Li Li Li O Li Li O Li O Li O", "tags": "001110000111110001010111100110010101011101101011111100110110000000000011112222222112121111212222121111112121222222222121111222211122121211112111111111111111", "positions_angstrom": [[10.264, 2.8, 5.741], [2.263, 7.018, 7.286], [3.97, 7.092, 11.091], [7.205, 0.628, 12.542], [2.894, 4.684, 13.39], [3.798, 2.827, 8.53], [10.419, 5.594, 7.781], [8.931, 3.667, 6.25], [3.517, 6.931, 6.282], [2.206, 5.395, 14.702], [5.209, 1.639, 10.334], [3.776, 2.392, 10.077], [6.944, 5.254, 12.637], [4.718, 9.583, 10.829], [2.628, 7.058, 8.866], [5.298, 7.05, 8.106], [6.586, 6.3, 8.698], [9.603, 8.926, 10.151], [7.691, 7.498, 8.763], [8.624, 6.668, 10.987], [1.378, 5.684, 7.102], [9.256, 2.679, 11.928], [4.789, 8.274, 11.811], [9.279, 2.534, 10.292], [0.756, 0.072, 11.338], [4.754, 1.205, 6.589], [3.985, 2.627, 6.926], [7.141, 0.022, 10.977], [10.338, 1.724, 12.65], [5.816, 10.239, 8.56], [1.142, 0.468, 6.371], [4.149, 8.734, 13.179], [9.658, 3.0, 8.811], [5.713, 0.974, 13.051], [2.437, 2.69, 6.378], [1.35, 3.233, 11.649], [10.167, 6.987, 8.557], [7.086, 6.362, 11.465], [3.859, 3.672, 11.127], [6.324, 7.711, 11.958], [7.506, 3.908, 5.464], [1.54, 8.215, 10.882], [5.769, 0.105, 10.138], [3.308, 9.922, 7.681], [8.78, 6.228, 14.142], [5.055, 7.336, 6.519], [0.645, 9.435, 10.247], [9.053, 7.514, 9.644], [6.349, 5.711, 10.173], [7.751, 2.178, 12.295], [8.028, 10.3, 13.608], [2.501, 4.324, 11.833], [1.452, 8.335, 6.777], [1.031, 9.946, 8.778], [2.504, 6.993, 10.449], [2.558, 1.451, 10.479], [5.306, 8.948, 6.295], [1.94, 5.603, 11.021], [4.296, 5.395, 18.608], [5.923, 6.235, 5.653], [10.247, 4.506, 8.963], [1.723, 9.815, 7.356], [6.281, 4.722, 6.225], [6.855, 5.044, 7.714], [4.933, 3.802, 6.297], [8.547, 2.899, 7.633], [9.44, 5.187, 6.56], [0.447, 2.175, 8.226], [0.943, 2.064, 6.656], [4.836, 10.209, 7.254], [1.406, 1.548, 11.778], [8.241, 4.815, 13.563], [3.995, 2.571, 18.058], [0.498, 9.409, 16.74], [0.714, 6.47, 22.244], [0.708, 8.912, 22.306], [9.463, 2.524, 21.883], [2.459, 6.519, 20.286], [4.209, 6.469, 22.243], [2.46, 1.272, 20.302], [2.459, 7.765, 21.875], [2.244, 0.874, 14.959], [6.36, 3.044, 17.001], [9.46, 9.244, 20.493], [6.083, 8.709, 15.618], [5.962, 2.524, 21.884], [4.31, 0.084, 18.577], [5.789, 1.614, 18.252], [9.299, 8.297, 16.056], [2.653, 6.413, 17.96], [5.957, 6.523, 20.285], [6.321, 5.909, 16.368], [0.712, 5.106, 20.768], [2.46, 3.99, 20.486], [7.711, 8.912, 22.308], [0.711, 3.668, 22.302], [7.686, 0.478, 18.612], [9.46, 7.768, 21.876], [4.008, 10.584, 14.996], [4.176, 7.822, 17.629], [7.131, 8.324, 18.116], [0.809, 4.661, 15.143], [3.062, 5.415, 16.102], [10.257, 6.659, 15.408], [4.21, 10.358, 20.784], [0.582, 10.411, 18.592], [9.463, 6.52, 20.289], [0.474, 3.882, 17.069], [7.712, 10.36, 20.786], [5.962, 3.994, 20.489], [7.712, 1.226, 22.261], [2.461, 2.521, 21.884], [0.71, 10.358, 20.784], [9.464, 3.99, 20.484], [7.714, 5.106, 20.765], [0.714, 1.224, 22.26], [4.208, 8.91, 22.304], [9.524, 1.339, 18.267], [4.212, 1.224, 22.259], [7.746, 3.852, 14.746], [1.784, 2.314, 16.282], [9.558, 5.434, 16.756], [0.756, 2.492, 18.575], [5.962, 9.248, 20.496], [7.714, 3.669, 22.298], [5.961, 1.276, 20.302], [5.96, 7.766, 21.875], [1.576, 6.848, 14.299], [7.651, 9.488, 16.686], [9.391, 0.222, 16.606], [4.21, 5.106, 20.767], [2.459, 9.244, 20.493], [7.417, 5.246, 18.644], [9.461, 1.27, 20.303], [1.2, 7.545, 16.939], [7.709, 6.471, 22.239], [0.918, 9.907, 14.777], [2.429, 1.415, 18.2], [1.174, 5.128, 18.444], [6.086, 0.441, 16.645], [4.21, 3.667, 22.3], [7.704, 4.509, 16.795], [4.495, 9.605, 16.703], [5.98, 6.704, 18.184], [6.71, 2.177, 15.208], [9.871, -0.008, 13.555], [2.316, 8.422, 13.624], [6.48, 7.038, 14.896], [9.309, 4.183, 12.516], [5.591, 9.812, 14.149], [5.776, 2.74, 12.043], [9.151, 2.983, 17.21], [4.505, 4.149, 17.101], [2.426, 1.26, 13.034], [4.026, 0.234, 12.708], [2.423, 10.282, 16.873]]}, "run_times": ["melt and quench of 2 cells with the learned potential PET-MAD, 64 runs (156 atoms): 1,979 to 5,468 s each on 4 vCPUs (AMD EPYC, Intel Xeon).", "r²SCAN relaxation, 126 runs (156 atoms): 79 to 797 s each on 16 vCPUs (AMD EPYC, Intel Xeon).", "HSE06 single point, 4 runs (156 atoms): 360 to 636 s each on 16 vCPUs (AMD EPYC, Intel Xeon)."]}